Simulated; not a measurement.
{"formula": "ZnS", "space_group": "P3m1", "property": "spin–orbit splittings at the band edges", "method": {"name": "r²SCAN with spin–orbit coupling", "program": "dft", "known_error": "In our tests on 11 semiconductors with no atom heavier than tellurium, r²SCAN's split-off energies were typically 5% under the measured ones (in Carrier and Wei, arXiv:cond-mat/0403409), while its gaps are usually too narrow, and its spin splittings have had only one test against measurement (Sakano et al., arXiv:1205.3005)."}, "notes": ["The bands, and so the gap, were made self-consistent with spin–orbit coupling, with no atom moved.", "The remaining notes are on the crystal's structure and ground state.", "The gap in r²SCAN is typically 20 to 30% too narrow, by our tests."], "values": {"r²SCAN_gap_without_the_coupling_eV": 2.72, "r²SCAN_gap_with_the_coupling_eV": 2.7, "valence_top_at": "Γ", "conduction_bottom_at": "Γ", "valence_spin_splitting_meV": 0, "valence_spin_splitting_coefficient_α_eV_Å": "under 0.05", "conduction_spin_splitting_meV": 0, "conduction_spin_splitting_coefficient_α_eV_Å": "under 0.05"}, "measured": ["Measured on ZnS (phase not stated): band gap 3.54 eV (bulk).", "Measured on ZnS (phase not stated): band gap 3.54 eV (300 K, direct).", "Measured on ZnS (phase not stated): band gap 3.68 eV (300 K, direct)."], "structure": {"cell": {"a": 3.81, "c": 56.043}, "sites": [["Zn", "1a", 0, 0, 0], ["Zn", "1a", 0, 0, 0.1112], ["Zn", "1a", 0, 0, 0.2778], ["Zn", "1a", 0, 0, 0.389], ["Zn", "1a", 0, 0, 0.5555], ["Zn", "1a", 0, 0, 0.7778], ["Zn", "1b", "1/3", "2/3", 0.0556], ["Zn", "1b", "1/3", "2/3", 0.2222], ["Zn", "1b", "1/3", "2/3", 0.4445], ["Zn", "1b", "1/3", "2/3", 0.611], ["Zn", "1b", "1/3", "2/3", 0.7223], ["Zn", "1b", "1/3", "2/3", 0.8889], ["Zn", "1c", "2/3", "1/3", 0.1667], ["Zn", "1c", "2/3", "1/3", 0.3334], ["Zn", "1c", "2/3", "1/3", 0.5], ["Zn", "1c", "2/3", "1/3", 0.6667], ["Zn", "1c", "2/3", "1/3", 0.8333], ["Zn", "1c", "2/3", "1/3", 0.9445], ["S", "1a", 0, 0, 0.0696], ["S", "1a", 0, 0, 0.2361], ["S", "1a", 0, 0, 0.3473], ["S", "1a", 0, 0, 0.5139], ["S", "1a", 0, 0, 0.7361], ["S", "1a", 0, 0, 0.9584], ["S", "1b", "1/3", "2/3", 0.0139], ["S", "1b", "1/3", "2/3", 0.1806], ["S", "1b", "1/3", "2/3", 0.4029], ["S", "1b", "1/3", "2/3", 0.5694], ["S", "1b", "1/3", "2/3", 0.6806], ["S", "1b", "1/3", "2/3", 0.8472], ["S", "1c", "2/3", "1/3", 0.1251], ["S", "1c", "2/3", "1/3", 0.2917], ["S", "1c", "2/3", "1/3", 0.4584], ["S", "1c", "2/3", "1/3", 0.6249], ["S", "1c", "2/3", "1/3", 0.7917], ["S", "1c", "2/3", "1/3", 0.9029]], "relaxed_in": "r²SCAN", "starting_structure": "a calculated one from the Materials Project"}, "ground_state": {"method": "r²SCAN", "program": "dft", "energy_above_hull_meV_per_atom": 0, "magnetic_order": "none"}, "notes_on_the_results": {"notes": ["Without the coupling, the conduction edge at Γ has three levels within 227 meV. With it, the second pair of levels there lies 222 meV higher than the first, and the third 227 meV higher. The closest fit to one threefold level has a split-off energy of under 1 meV. That doesn't count as a value, since unrelated levels can fit so small an energy by chance.", "Without the coupling, the valence edge isn't a threefold level that lies clear of the other bands, so it gets no split-off energy.", "Spins at the valence edge: the band's two branches lie within 1 meV of each other. Near Γ they have no splitting that is linear in k, or one with a coefficient under 0.05 eV Å.", "Spins at the conduction edge: the band's two branches lie within 1 meV of each other. Near Γ they have no splitting that is linear in k, or one with a coefficient under 0.05 eV Å."]}, "run_times": {"this_property": ["r²SCAN+SOC single point with band energies (36 atoms, 36 k-points, with a search for the band edges over many further k-points): 2.6 min on 16 vCPUs (AMD EPYC)."]}}